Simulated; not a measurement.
{"material": "amorphous SiO₂/largely crystalline HfO₂ with an oxide layer of 75% Sr and 25% Nb", "family": "dipole layers between amorphous silica and largely crystalline hafnia", "design": {"dopant": "Nb", "codopant": "Sr", "share": 75}, "added_cations_1e14_per_cm2": {"Nb": 1.81, "Sr": 5.44}, "method": "Learned potentials made this structure. NEP89 quenched the two films, and PET-MAD relaxed them, and then, with every mass set to 25 u, melted the middle of the stack at 5000 K, held it at 3200 K for 4.5 ps, cooled it to 1400 K in 9 ps and then to 100 K, and relaxed it. r²SCAN at 500 eV (PAW, Γ point, dipole correction) then relaxed it for up to 12 steps, towards 0.12 eV/Å. Atoms tagged 0 stayed where the potentials put them, and those tagged 2 moved as one body. The undoped stacks' and crystalline oxides' values were calculated beforehand in the DFT code, with the same PAW files. A threshold shift is the vacuum step of a blank, which is the same stack with a layer of HfO₂, less this stack's.", "check_against_measurements": "This method missed its check: for six elements, differences between mean shifts were 0.32 V off, where 0.25 was allowed and predicting no change gives 0.44. That supports a large change's direction, and not its size. The other quantities are unchecked. No measured shift was compared for Nb. Measured with Sr alone, in other stacks: the most negative of five caps of unknown dose (Kirsch et al., Applied Physics Letters, 2008), whose shifts were 0.25 to 0.6 V in size (Sivasubramani et al., VLSI Symposium 2007).", "limits": "There is no silicon channel, gate metal or fixed charge, and the layer was put at the interface by hand. The potentials have no explicit long-range electrostatics. PET-MAD's energies favour large dipoles more than r²SCAN's do, so it probably exaggerates differences between layers. The slab's free faces can set its gap. The melt's height is fixed by an assumed volume for each oxide, which the added thickness mostly repeats.", "note": "This is one small glass. Its step scatters from glass to glass by 0.6 to 1.2 V, depending on the layer, so only the mean of many is a prediction. A state's shares are as the DFT code divides it among the atoms, and another division would give other shares.", "zero_of_the_shifts": "The blank only adds HfO₂ to HfO₂, which should shift nothing, yet its vacuum step lies 0.26 ± 0.05 V from that of the stack with no layer, for an unknown cause. So the zero of these shifts is unsure by about that much, and those from the blank were mostly more negative than the measured ones.", "threshold_shift_of_all_cells_V": {"mean": -0.974, "standard_error": 0.083, "cells": 128, "mean_from_the_stack_with_no_layer": -0.709}, "r2SCAN": {"vacuum_step_hafnia_less_silica_eV": -0.326, "slab_gap_eV": 3.778, "highest_filled_state_shares": {"Si": 0.0, "O": 0.95, "Hf": 0.04, "Sr": 0.01, "Nb": 0.0}, "lowest_empty_state_shares": {"Si": 0.03, "O": 0.44, "Hf": 0.02, "Sr": 0.05, "Nb": 0.47}, "threshold_shift_V": -1.07, "largest_force_left_eV_per_angstrom": 0.065, "dopants": {"Nb": {"effective_coordination_number": 3.9, "oxygen_bond_angstrom": 1.861, "share_of_its_oxygens_on_Si": 0.11, "share_of_its_oxygens_on_Hf": 0.44}, "Sr": {"effective_coordination_number": 4.86, "oxygen_bond_angstrom": 2.492, "share_of_its_oxygens_on_Si": 0.35, "share_of_its_oxygens_on_Hf": 0.47}}, "Si_O_Si_bridges": 44, "oxygens_on_one_Si": 8, "O_O_bonds": 0}, "structure_from_the_learned_potentials": {"cell_angstrom": [10.5, 10.5, 29.0], "elements": "Si O O Si O O O O O O O O O O Si O O O O Si O Si O Si O O O Si O O Si O Si Si O O O O O Si O O Si Si Si Si Si O O O O O O Si Si O O O Si Si Si Si O O O O O O Si Si O O O O Hf O O Hf Hf O O Hf O O O O O Hf Hf O O Hf Hf O O Hf O O O O O Hf O O O Hf Hf Hf O O Hf O O O Hf O O O O O O O O Hf O Hf Hf Hf Hf O O O O O O O O Hf Hf Hf Hf O O O Sr Sr O O O O O O O Sr O Sr Sr Sr O Nb O Nb O", "tags": "1001111100110100100000001010110110011001000101000001100100111100111110012212212222211111122211212111212122211212122211221122112121112212122211111111111111111111111", "positions_angstrom": [[5.723, 5.245, 9.745], [6.033, 1.217, 6.173], [3.886, 8.082, 8.489], [3.244, 3.59, 10.629], [0.957, 1.406, 11.862], [0.904, 6.642, 11.721], [10.302, 0.189, 9.759], [7.159, 4.585, 10.138], [4.447, 2.524, 7.9], [1.002, 2.716, 5.137], [2.883, 3.228, 12.188], [6.55, 1.95, 10.0], [8.086, 0.843, 7.859], [1.43, 7.809, 9.566], [3.244, 1.565, 8.43], [6.092, 9.52, 7.706], [2.224, 4.787, 10.232], [9.304, 9.105, 7.908], [6.905, 5.936, 5.902], [1.547, 9.244, 5.74], [5.449, 5.414, 8.152], [9.769, 4.477, 8.369], [0.288, 3.91, 7.269], [2.596, 6.413, 5.863], [6.696, 0.519, 12.532], [10.462, 9.365, 5.461], [7.889, 10.205, 10.226], [6.982, 0.121, 6.876], [5.523, 8.11, 12.69], [4.692, 4.192, 10.42], [2.14, 1.703, 5.751], [8.438, 2.261, 11.343], [4.922, 7.942, 11.233], [4.805, 9.402, 8.676], [7.857, 9.764, 5.807], [8.93, 3.202, 8.939], [3.328, 7.629, 11.443], [8.753, 5.523, 7.679], [1.642, 5.239, 5.265], [1.329, 2.837, 12.466], [5.622, 3.816, 6.001], [9.032, 7.354, 5.844], [8.516, 5.862, 6.115], [7.317, 0.991, 11.158], [4.952, 2.414, 6.349], [0.236, 0.031, 11.342], [9.152, 8.893, 6.273], [4.192, 6.049, 5.844], [2.104, 0.169, 5.199], [2.278, 7.878, 5.158], [9.487, 4.816, 5.254], [2.907, 2.183, 9.877], [1.41, 9.392, 11.577], [5.515, 5.344, 6.516], [2.284, 7.912, 8.241], [5.157, 9.27, 10.268], [2.138, 6.531, 7.418], [2.01, 1.713, 7.387], [8.913, 10.345, 8.927], [1.782, 7.899, 11.13], [0.81, 5.238, 10.883], [7.768, 3.08, 10.063], [3.814, 0.082, 8.267], [1.738, 9.137, 7.344], [10.307, 5.306, 9.648], [2.236, 7.863, 15.567], [5.624, 6.682, 10.462], [0.094, 6.813, 16.49], [0.99, 8.177, 16.493], [0.465, 4.179, 5.679], [3.65, 2.209, 5.402], [0.346, 9.662, 16.373], [7.315, 10.091, 23.797], [2.067, 3.08, 23.814], [7.63, 8.352, 19.775], [2.067, 10.085, 23.802], [4.511, 6.577, 23.863], [2.458, 8.334, 19.771], [5.94, 3.08, 22.323], [9.755, 3.084, 23.86], [7.315, 3.088, 23.79], [0.694, 10.086, 22.331], [9.756, 6.588, 23.854], [7.139, 7.549, 15.299], [9.077, 1.346, 18.089], [8.78, 10.082, 19.913], [1.054, 1.376, 18.239], [5.038, 3.02, 18.259], [7.603, 4.846, 19.734], [2.067, 6.588, 23.813], [4.511, 3.075, 23.858], [0.697, 3.087, 22.34], [2.445, 4.759, 19.792], [0.976, 3.103, 20.18], [10.08, 4.835, 22.045], [4.978, 10.118, 18.476], [2.103, 8.333, 21.851], [0.973, 10.045, 20.128], [6.221, 6.611, 20.188], [3.828, 1.269, 18.106], [7.352, 8.335, 21.846], [10.26, 6.427, 18.495], [10.078, 8.336, 22.039], [3.839, 8.39, 18.194], [2.106, 4.838, 21.858], [8.61, 8.336, 23.428], [3.359, 1.328, 23.436], [7.659, 1.361, 19.707], [6.375, 8.24, 18.177], [7.353, 4.843, 21.842], [2.44, 1.343, 19.717], [4.51, 10.078, 23.861], [8.757, 6.674, 19.865], [9.756, 10.086, 23.854], [8.606, 1.335, 23.425], [7.35, 1.336, 21.839], [5.372, 3.15, 16.292], [6.361, 1.278, 18.195], [10.079, 1.339, 22.041], [4.823, 1.329, 22.039], [3.537, 3.03, 19.93], [6.302, 4.913, 18.223], [4.829, 4.832, 22.048], [3.359, 8.327, 23.436], [6.214, 10.042, 20.15], [4.91, 6.548, 18.392], [8.607, 4.835, 23.428], [10.277, 10.219, 18.445], [5.941, 10.081, 22.328], [9.009, 4.839, 18.16], [5.708, 9.834, 16.345], [3.521, 10.098, 20.002], [2.103, 1.34, 21.851], [4.827, 8.329, 22.045], [3.49, 6.557, 19.922], [7.316, 6.587, 23.807], [8.776, 3.086, 19.93], [0.697, 6.586, 22.336], [5.946, 6.582, 22.333], [3.362, 4.829, 23.441], [10.245, 3.078, 18.478], [1.099, 4.859, 18.275], [1.113, 8.258, 18.2], [3.736, 4.753, 18.16], [6.789, 5.112, 15.888], [2.47, 5.269, 16.193], [8.85, 8.57, 17.873], [0.369, 4.064, 11.935], [6.255, 3.092, 20.108], [10.456, 3.485, 16.398], [0.956, 6.604, 20.196], [8.183, 10.064, 15.258], [1.011, 2.835, 14.044], [4.455, 8.207, 14.942], [8.904, 5.245, 14.495], [10.297, 0.538, 14.572], [7.77, 8.8, 12.994], [6.41, 1.365, 15.068], [4.735, 6.376, 16.368], [7.43, 8.879, 16.468], [9.639, 10.139, 12.423], [9.794, 3.719, 14.717], [8.554, 2.411, 14.627]]}, "structure_after_r2SCAN": {"cell_angstrom": [10.5, 10.5, 29.0], "elements": "Si O O Si O O O O O O O O O O Si O O O O Si O Si O Si O O O Si O O Si O Si Si O O O O O Si O O Si Si Si Si Si O O O O O O Si Si O O O Si Si Si Si O O O O O O Si Si O O O O Hf O O Hf Hf O O Hf O O O O O Hf Hf O O Hf Hf O O Hf O O O O O Hf O O O Hf Hf Hf O O Hf O O O Hf O O O O O O O O Hf O Hf Hf Hf Hf O O O O O O O O Hf Hf Hf Hf O O O Sr Sr O O O O O O O Sr O Sr Sr Sr O Nb O Nb O", "tags": "1001111100110100100000001010110110011001000101000001100100111100111110012212212222211111122211212111212122211212122211221122112121112212122211111111111111111111111", "positions_angstrom": [[5.711, 5.256, 9.747], [6.033, 1.217, 6.173], [3.886, 8.082, 8.489], [3.251, 3.578, 10.636], [1.06, 1.432, 11.666], [0.91, 6.606, 11.714], [10.275, 0.176, 9.773], [7.15, 4.596, 10.124], [4.447, 2.524, 7.9], [1.002, 2.716, 5.137], [2.903, 3.236, 12.202], [6.537, 1.955, 9.915], [8.086, 0.843, 7.859], [1.426, 7.817, 9.563], [3.244, 1.565, 8.43], [6.092, 9.52, 7.706], [2.196, 4.74, 10.234], [9.304, 9.105, 7.908], [6.905, 5.936, 5.902], [1.547, 9.244, 5.74], [5.449, 5.414, 8.152], [9.769, 4.477, 8.369], [0.288, 3.91, 7.269], [2.596, 6.413, 5.863], [6.584, 0.506, 12.41], [10.462, 9.365, 5.461], [7.866, 10.19, 10.199], [6.982, 0.121, 6.876], [5.513, 8.136, 12.664], [4.687, 4.204, 10.433], [2.14, 1.703, 5.751], [8.405, 2.265, 11.287], [4.899, 7.964, 11.224], [4.805, 9.402, 8.676], [7.857, 9.764, 5.807], [8.914, 3.204, 8.899], [3.297, 7.673, 11.444], [8.753, 5.523, 7.679], [1.642, 5.239, 5.265], [1.355, 2.777, 12.455], [5.622, 3.816, 6.001], [9.032, 7.354, 5.844], [8.516, 5.862, 6.115], [7.281, 0.997, 11.094], [4.952, 2.414, 6.349], [0.2, 0.082, 11.376], [9.152, 8.893, 6.273], [4.192, 6.049, 5.844], [2.104, 0.169, 5.199], [2.278, 7.878, 5.158], [9.487, 4.816, 5.254], [2.944, 2.176, 9.878], [1.272, 9.346, 11.613], [5.515, 5.344, 6.516], [2.284, 7.912, 8.241], [5.149, 9.283, 10.259], [2.138, 6.531, 7.418], [2.01, 1.713, 7.387], [8.911, 10.344, 8.926], [1.74, 7.898, 11.137], [0.794, 5.202, 10.901], [7.745, 3.085, 10.015], [3.814, 0.082, 8.267], [1.738, 9.137, 7.344], [10.288, 5.282, 9.668], [2.031, 7.351, 15.31], [5.584, 6.692, 10.448], [-0.314, 6.692, 16.221], [0.8, 7.869, 16.167], [0.465, 4.179, 5.679], [3.65, 2.209, 5.402], [0.295, 9.406, 16.032], [7.256, 9.876, 23.463], [2.008, 2.864, 23.48], [7.556, 8.171, 19.444], [2.009, 9.869, 23.468], [4.452, 6.362, 23.529], [2.368, 8.117, 19.427], [5.881, 2.865, 21.989], [9.696, 2.868, 23.526], [7.256, 2.872, 23.456], [0.636, 9.87, 21.996], [9.698, 6.372, 23.52], [7.102, 7.444, 15.027], [8.979, 1.095, 17.717], [8.727, 9.902, 19.655], [0.951, 1.146, 17.863], [4.918, 2.833, 17.995], [7.519, 4.633, 19.405], [2.008, 6.372, 23.479], [4.452, 2.859, 23.524], [0.638, 2.871, 22.005], [2.328, 4.571, 19.452], [0.895, 2.886, 19.827], [10.021, 4.619, 21.711], [4.853, 9.933, 18.164], [2.045, 8.117, 21.517], [0.905, 9.823, 19.79], [6.16, 6.391, 19.847], [3.71, 1.077, 17.784], [7.293, 8.119, 21.512], [10.195, 6.132, 18.154], [10.019, 8.121, 21.705], [3.725, 8.189, 17.843], [2.047, 4.622, 21.524], [8.551, 8.12, 23.094], [3.3, 1.112, 23.102], [7.569, 1.143, 19.369], [6.255, 8.042, 17.868], [7.294, 4.627, 21.508], [2.33, 1.14, 19.375], [4.451, 9.862, 23.527], [8.682, 6.498, 19.472], [9.697, 9.87, 23.52], [8.547, 1.12, 23.091], [7.291, 1.12, 21.505], [4.996, 3.076, 15.976], [6.254, 1.119, 17.84], [10.02, 1.123, 21.707], [4.765, 1.113, 21.705], [3.447, 2.823, 19.595], [6.234, 4.687, 17.883], [4.77, 4.616, 21.714], [3.3, 8.111, 23.102], [6.144, 9.857, 19.801], [4.84, 6.355, 18.102], [8.548, 4.619, 23.094], [10.185, 9.973, 18.153], [5.882, 9.865, 21.994], [8.918, 4.584, 17.875], [5.495, 9.675, 16.07], [3.427, 9.892, 19.675], [2.044, 1.124, 21.517], [4.768, 8.113, 21.711], [3.42, 6.374, 19.619], [7.258, 6.371, 23.473], [8.696, 2.837, 19.596], [0.639, 6.37, 22.002], [5.887, 6.366, 21.999], [3.303, 4.613, 23.107], [10.126, 2.844, 18.124], [1.036, 4.577, 17.846], [0.98, 7.981, 17.877], [3.68, 4.588, 17.909], [6.729, 4.943, 15.545], [2.752, 4.714, 15.773], [8.669, 8.558, 17.561], [0.362, 4.04, 11.983], [6.176, 2.892, 19.788], [10.064, 3.214, 16.015], [0.902, 6.322, 19.854], [7.955, 10.066, 15.039], [0.991, 2.713, 13.998], [4.216, 8.044, 14.79], [8.907, 5.328, 14.162], [10.022, 0.724, 14.861], [7.797, 8.805, 12.871], [6.125, 1.269, 14.805], [4.714, 6.163, 16.06], [7.261, 8.783, 16.195], [9.6, 10.379, 12.496], [9.595, 3.714, 14.296], [8.123, 2.657, 14.25]]}, "run_times": ["melt and quench of 2 cells with the learned potential PET-MAD, 64 runs (163 atoms): 3,030 to 8,620 s each on 4 vCPUs (AMD EPYC, Intel Xeon).", "r²SCAN relaxation, 128 runs (163 atoms): 146 to 1,236 s each on 16 vCPUs (AMD EPYC, Intel Xeon).", "HSE06 single point, 4 runs (163 atoms): 432 to 804 s each on 16 vCPUs (AMD EPYC)."]}